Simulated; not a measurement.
{"formula": "TlNpS2F", "space_group": "P2_1/m", "property": "a calculation that gave no result", "of": {"calculation": "the spins' linear response", "settings": {"transition": "Curie", "functional": "r2SCAN"}}, "method": {"name": "the spins' linear response, for the crystal as relaxed in r²SCAN+rVV10", "program": "dft"}, "notes": ["The remaining notes are on the crystal's structure and ground state.", "A partly filled 5f shell has several states in r²SCAN, and a calculation can end in one that is up to 0.1 eV per atom above the lowest, with another gap and another ranking of the magnetic orders.", "The ground state's moments on neptunium are the spins alone, without the orbital moments that spin–orbit coupling brings. The real moments on neptunium, and their order, may be quite different, or they may vanish.", "r²SCAN+rVV10 can choose the wrong magnetic order, or give one to a crystal that really has none."], "caution": "The crystal's structure or ground state is in some doubt; see the notes after the results.", "structure": {"cell": {"a": 7.798, "b": 4.025, "c": 8.568, "beta": 106.58}, "sites": [["Tl", "2e", 0.2298, 0.25, 0.311], ["Np", "2e", 0.3186, 0.25, 0.817], ["S", "2e", 0.6499, 0.25, 0.3776], ["S", "2e", 0.6826, 0.25, 0.9648], ["F", "2e", 0.0377, 0.25, 0.7366]], "relaxed_in": "r²SCAN+rVV10", "starting_structure": "a calculated one from the Alexandria database"}, "ground_state": {"method": "r²SCAN+rVV10", "program": "dft", "energy_above_hull_meV_per_atom": 101, "magnetic_order": "ferromagnetic", "kind_of_order_is_decided_in_this_method": false}, "notes_on_the_results": {"notes": ["The calculation in r²SCAN gave no ordering temperature. In this calculation its electrons settled in a metallic state, which is probably not their lowest, so there are no values.", "The remaining notes are on the crystal's structure and ground state.", "The magnetic order is undecided, since the states that were compared may fill their orbitals differently.", "r²SCAN puts the filled 5f levels of neptunium too high and the empty ones too low, so the real gap may be much wider than r²SCAN's. The ground state leaves out spin–orbit coupling, which may narrow its gap."]}, "run_times": {"this_calculation": ["r²SCAN single point (10 atoms, 60 k-points, spin-polarised, light settings): 43 s on 4 vCPUs (Intel Xeon)."]}}